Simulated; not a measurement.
{"formula": "LaMn2Rh3", "space_group": "P6/mmm", "property": "Bader charges", "method": {"name": "r²SCAN, with Bader's analysis of the density", "program": "our DFT code", "known_error": "In our tests on over 100 crystals, our DFT code's and VASP's mean charges of an element differed by 0.01 e in the median, and by about 0.3 e at most, in perchlorates, where our DFT code's match a calculation with all the electrons."}, "notes": ["A Bader charge is not an oxidation state: in a salt it's usually smaller, and in an alloy it also counts how the atoms share the space.", "Our own script averages the atoms' charges, and gives any maximum of the density on a bond between two like atoms of a non-metal or metalloid to those atoms.", "Electrons between the atoms, as in an electride, count as an atom's unless the density has a maximum there.", "The remaining notes are on the crystal's structure and ground state.", "r²SCAN can give a metal moments that are too large, or that the real one lacks, and can choose the wrong order.", "r²SCAN's large moments on Mn made several metals' volumes over 5% too large in our tests."], "caution": "The crystal's structure or ground state is in some doubt; see the notes after the results.", "values": {"mean_charges_e": {"La": 1.55, "Mn": 0.58, "Rh": -0.91}, "mean_basin_volumes_Å3": {"La": 21.2, "Mn": 12.1, "Rh": 20.0}}, "structure": {"cell": {"a": 5.504, "c": 4.021}, "sites": [["La", "1a", 0, 0, 0], ["Mn", "2c", "1/3", "2/3", 0], ["Rh", "3g", 0.5, 0, 0.5]], "relaxed_in": "r²SCAN", "starting_structure": "a calculated one from the Alexandria database"}, "ground_state": {"method": "r²SCAN", "program": "our DFT code", "energy_above_hull_meV_per_atom": 78, "magnetic_order": "antiferromagnetic"}, "notes_on_the_results": {"notes": ["The remaining notes are on the crystal's structure and ground state.", "In its magnetic order, a distortion shifts atoms by up to 0.02 Å, which is averaged out in the structure that is given."]}, "run_times": {"this_property": ["Our DFT code, r²SCAN single point with Bader charges (12 atoms, 700 k-points, spin-polarised): 2.0 min on 16 vCPUs (Intel Xeon)."]}}